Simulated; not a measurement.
{"formula": "InAlN2", "space_group": "Pmc2_1", "property": "point defect", "of": {"defect": "Mg on In's site"}, "method": {"name": "r²SCAN supercell at one k-point, searched from several starting structures in PBEsol, relaxed in VASP, given its energies by single points in our DFT code, corrected for its size, and set against HSE06's band edges", "program": "VASP 6.6.1 for the supercells' structures, with our DFT code for their energies, our DFT code for the band edges and the permittivity, and pydefect 0.10.1 for the correction", "known_error": "Twenty-four acceptors' levels were 0.26 eV from measured ones on average, and mostly too deep, and localised holes were up to 0.8 eV too deep; formation energies were 0.5 eV off for Schottky and Frenkel pairs, nearly all in halides, and a like calculation of neutral oxygen vacancies was 0.8 eV off. All those tests but the oxygen vacancies' had VASP's energies for the supercells, and not our DFT code's. The cells weren't relaxed again in our DFT code, which would usually change the energies only slightly."}, "notes": ["Charges from +1 to −1 were calculated, in a supercell of 64 atoms whose images lie 10.3 Å apart. There, at one mean-value k-point, away from Γ, VASP relaxed seven defect structures with PBEsol, and then, with r²SCAN, the best at each charge that the defect held. A relaxation stops, often at its first step in the second functional, once it is predicted to gain under 4 meV more in the first or 8 meV in the second, and that gain is counted. One that runs out of steps may have up to 50 meV left. The size correction (after Kumagai and Oba) uses a static permittivity of 9.6 to 11.0 by axis.", "The remaining notes are on the crystal's structure and ground state.", "The gap in r²SCAN is typically 20 to 30% too narrow, by our tests."], "caution": "Some of these results are doubtful; see the notes after them.", "structure": {"cell": {"a": 3.294, "b": 5.771, "c": 5.372}, "sites": [["In", "2a", 0, 0.176, 0], ["Al", "2b", 0.5, 0.3394, 0.4984], ["N", "2a", 0, 0.1893, 0.5937], ["N", "2b", 0.5, 0.3659, 0.1484]], "relaxed_in": "r²SCAN", "starting_structure": "an ordered model of a disordered alloy, made by putting other elements into a structure from the Materials Project or the Crystallography Open Database and relaxing it with the learned potential PET-OMat"}, "values": {"host_band_gap_eV": 2.5, "stable_charges": null, "transition_levels": [{"charges": "0/-1", "above_valence_band_eV": null, "below_conduction_band_eV": null}], "formation_energy_with_fermi_level_at_valence_band_top_eV": {"+1": null, "0": 1.62, "-1": 2.21}, "formation_energy_with_fermi_level_in_mid_gap_eV": 0.96, "growth_for_these_energies": {"chemical_potentials_from_elements_at_0_K_eV": {"Mg": -1.4, "In": 0.0}, "in_equilibrium_with": ["the phases into which the crystal would decompose, in its place", "elemental In", "solid AlN from the Materials Project", "solid Mg₃N₂ from the Materials Project"]}, "unpaired_electrons": {"0": 1, "-1": 0}}, "ground_state": {"method": "r²SCAN", "program": "our DFT code", "energy_above_hull_meV_per_atom": 39, "magnetic_order": "none"}, "notes_on_the_results": {"notes": ["Aligned by the mean electrostatic potential, HSE06's valence-band top lies 0.58 eV below r²SCAN's, and its conduction-band bottom 0.13 eV above r²SCAN's, whose gap is 1.80 eV with the supercell's settings. Unless it is said below, a deep level stays put while those edges move, so its depth changes by that edge's shift.", "The formation energies and levels are from single points in our DFT code with r²SCAN, at the same k-point, on the structures that VASP relaxed: the perfect cell's and the defect's at charges of +1 and −1, and also as the trapped hole distorts it. The elements' energies are our DFT code's too, as the chemical potentials are. The structures, the spins, the orbitals that decide which states count and the relaxation that follows a capture are VASP's. So are r²SCAN's own gap and band edges above.", "At the level (0/−1) the hole is localised on a single N (one with 2 Al, 1 In and 1 Mg neighbours), though it is at the point of spreading. Its energy is taken from the orbital that it empties, in the distorted cell with that orbital filled, since r²SCAN would spread it out, and moves with the valence-band top from r²SCAN to HSE06. It isn't known whether the defect can turn positive, since no starting structure put a second hole into the first one's distortion.", "At a charge of −1, it has 4 N at 2.07 to 2.14 Å, where In had 4 N at 2.13 to 2.18 Å. At a charge of 0 the defect has the localised hole. 52% of its orbital is on one N, with 21% in all on two more N nearby. The first N's 2 bonds to Al, of 1.87 Å, lengthen by 0.08 Å, its bond to Mg, of 2.07 Å, lengthens by 0.17 Å, and its bond to In, of 2.11 Å, lengthens by 0.06 Å.", "By these energies the crystal can't form from N₂ at 1000 K and 1 bar (−1.03 eV for N), so, of the growths that its competing phases allow, the one that needs the least of that gas is taken, whether or not it is the best. These energies put the crystal 39 meV per atom above its competing phases of other formulas, so it is taken as level with them, which narrows the chemical potentials' range or fixes them.", "At a charge of 0 the defect can capture an electron from the conduction-band bottom, which frees 1.92 eV. Its luminescence isn't settled, since no structure was found in which the atoms are at rest and the carrier is still tightly trapped in the same way.", "With the Fermi level less than 0.30 eV below the conduction-band bottom its energy is below zero, so it would form until it had pushed the Fermi level back.", "Only the nearest neighbours are listed, so longer bonds may be left out. HSE06 often makes so wide a gap too narrow, by a few tenths of an eV or, in the widest, by over 2 eV, so levels may lie further from one edge or both than is given, and one just inside the true gap may be missed. The edges' error also passes into the formation energies of charged states, and of those with a shallow or localised carrier.", "With two or more holes, this defect may have a lower structure than the search found, since the atoms around it can then bond or move in more ways than were tried. So the values that this is likeliest to change aren't given, and the others are for the structures that were found.", "The remaining notes are on the crystal's structure and ground state.", "Another structure of this formula, one from the Materials Project in space group Pna2_1, lies 26 meV per atom below the crystal."]}, "run_times": {"this_property": ["Our DFT code, r²SCAN single point, 5 runs: from 6 s (8 atoms, 90 k-points) to 44 s (64 atoms, 1 k-point) on 4 vCPUs, summing to 2.4 min.", "Our DFT code, HSE06 single point with band energies (8 atoms, 108 k-points, bands at 2 k-points): 31 s on 16 vCPUs (AMD EPYC).", "Our DFT code, r²SCAN single point with band energies, 2 runs (8 atoms, 250 k-points): 8 s (bands at 4 k-points) and 28 s (bands at 18 k-points) on 4 vCPUs.", "Our DFT code, r²SCAN DFPT Γ-point phonons, permittivity and Born charges with their ground state (8 atoms, 144 k-points, further k-points of its own for the field's response): 22 s on 16 vCPUs (AMD EPYC).", "pydefect, finite-size charge corrections, 14 runs: 2 to 3 s each on 4 vCPUs, summing to 32 s.", "Its runs, timed or not, include those on the perfect crystal, and any on an element, but not those behind its hull of competing phases."]}}